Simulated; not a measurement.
{"material": "amorphous SiO₂/largely crystalline HfO₂ with an oxide layer of 50% Po and 50% Y, at 3.6×10¹⁴ cations/cm²", "family": "thinner and thicker dipole layers between amorphous silica and largely crystalline hafnia", "design": {"dopant": "Y", "codopant": "Po", "share": 50, "cations": 4}, "added_cations_1e14_per_cm2": {"Po": 1.81, "Y": 1.81}, "method": "Learned potentials made this structure. NEP89 quenched the two films, and PET-MAD relaxed them, and then, with every mass set to 25 u, melted the middle of the stack at 5000 K, held it at 3200 K for 4.5 ps, cooled it to 1400 K in 9 ps and then to 100 K, and relaxed it. r²SCAN at 500 eV (PAW, Γ point, dipole correction) then relaxed it for up to 12 steps, towards 0.12 eV/Å. Atoms tagged 0 stayed where the potentials put them, and those tagged 2 moved as one body. The undoped stacks' and crystalline oxides' values were calculated beforehand in the DFT code, with the same PAW files. A threshold shift is the vacuum step of a blank, which is the same stack with a layer of HfO₂, less this stack's. The blank's layer has as many cations as this one. What HSE06 adds to the blank is taken from a blank with eight. No cell was tested for whether bonds still join the silica to the hafnia.", "check_against_measurements": "At this dose the method failed its check. With La, Al and Y, mean shifts from the blank were 0.165 V off, where predicting no shift gives 0.166, though the three came out in the measured order. From the stack with no layer, which wasn't the check's zero, they were 0.05 V off. The measured values were interpolated or scaled from other doses, and the other elements and quantities are unchecked at this one. No measured shift was compared for Po. Measured with Y alone, in other stacks: −0.14 V for 0.1 nm of its oxide, and −0.22 V for 0.7 nm (Zheng et al., IEEE Transactions on Electron Devices, 2022).", "limits": "There is no silicon channel, gate metal or fixed charge, and the layer was put at the interface by hand. The potentials have no explicit long-range electrostatics. PET-MAD's energies favour large dipoles more than r²SCAN's do, so it probably exaggerates differences between layers. The slab's free faces can set its gap. The melt's height is fixed by an assumed volume for each oxide, which the added thickness mostly repeats.", "note": "This is one small glass. Its step scatters from glass to glass by 0.6 to 1.2 V, depending on the layer, so only the mean of many is a prediction. A state's shares are as the DFT code divides it among the atoms, and another division would give other shares.", "zero_of_the_shifts": "The blank only adds HfO₂ to HfO₂, which should shift nothing, yet its vacuum step lies 0.21 ± 0.05 V from that of the stack with no layer, for an unknown cause. So the zero of these shifts is unsure by about that much, and those from the blank were mostly more negative than the measured ones.", "threshold_shift_of_all_cells_V": {"mean": -0.517, "standard_error": 0.073, "cells": 127, "mean_from_the_stack_with_no_layer": -0.297}, "r2SCAN": {"vacuum_step_hafnia_less_silica_eV": -1.601, "slab_gap_eV": 4.2, "highest_filled_state_shares": {"Si": 0.0, "O": 0.96, "Hf": 0.04, "Y": 0.0, "Po": 0.0}, "lowest_empty_state_shares": {"Si": 0.01, "O": 0.49, "Hf": 0.37, "Y": 0.04, "Po": 0.09}, "threshold_shift_V": -0.055, "largest_force_left_eV_per_angstrom": 0.252, "dopants": {"Po": {"effective_coordination_number": 3.48, "oxygen_bond_angstrom": 2.022, "share_of_its_oxygens_on_Si": 0.71, "share_of_its_oxygens_on_Hf": 0.14}, "Y": {"effective_coordination_number": 4.74, "oxygen_bond_angstrom": 2.222, "share_of_its_oxygens_on_Si": 0.56, "share_of_its_oxygens_on_Hf": 0.67}}, "Si_O_Si_bridges": 41, "oxygens_on_one_Si": 14, "O_O_bonds": 0}, "structure_from_the_learned_potentials": {"cell_angstrom": [10.5, 10.5, 28.0], "elements": "Si O O Si O O Si O O O O O O O O O O O Si Si O Si O O O O Si Si O O Si O O Si Si O Si O Si Si O O O O Si Si O O O O O O O Si Si O O O Si Si Si O O Si O O O Si O O O Si O O O O Hf O O O O Hf O O O O Hf O O O O O O Hf O Hf O O Hf O O O O Hf Hf Hf Hf Hf O Hf Hf Hf Hf O Hf Hf Hf O Hf O O O O Hf O Hf O O O O O O O O O O Hf O O Hf O Hf O O O Y O Po Y O O Po O O O", "tags": "00100110100011011001000010011011101100100111100001101101110010010111010111121121111211222212122221221222112121112122112211122111221212221122211211111111111", "positions_angstrom": [[9.808, 4.388, 6.148], [6.827, 3.411, 7.942], [9.86, 7.06, 12.113], [0.954, 9.727, 6.596], [6.502, 7.398, 5.6], [4.979, 6.873, 9.989], [2.935, 4.477, 9.341], [2.878, 5.903, 8.504], [8.505, 7.737, 9.92], [0.759, 0.532, 5.61], [5.803, 4.938, 6.152], [9.678, 7.114, 7.604], [5.631, 2.46, 12.477], [3.066, 1.783, 11.736], [9.866, 4.404, 7.763], [2.938, 8.293, 9.291], [7.672, 1.381, 11.56], [4.779, 7.23, 7.437], [6.358, 0.833, 6.584], [9.176, 1.547, 10.938], [8.28, 4.0, 5.754], [10.03, 7.358, 6.04], [0.396, 3.266, 5.655], [7.738, 0.859, 7.482], [6.381, 4.336, 10.326], [0.888, 8.255, 5.914], [6.811, 3.658, 6.346], [9.546, 8.306, 11.11], [2.674, 9.699, 11.423], [4.859, 0.7, 7.3], [10.341, 4.026, 9.261], [2.316, 7.082, 11.573], [6.934, 2.662, 17.331], [3.263, 0.778, 7.734], [5.809, 3.379, 9.179], [3.172, 4.713, 10.936], [3.914, 7.117, 8.78], [10.159, 9.804, 7.618], [6.118, 1.446, 11.32], [6.037, 6.415, 6.795], [4.265, 3.652, 8.761], [0.881, 4.892, 12.223], [5.906, 1.924, 9.773], [1.469, 3.783, 9.192], [2.374, 5.54, 12.114], [0.844, 1.93, 6.46], [7.196, 6.24, 7.954], [6.655, 10.052, 5.602], [10.175, 5.834, 5.474], [10.183, 1.537, 12.2], [9.938, 5.342, 10.136], [2.39, 1.992, 7.023], [0.495, 8.648, 10.422], [3.518, 0.478, 10.936], [7.415, 8.677, 5.997], [8.736, 9.3, 12.022], [9.528, 2.9, 10.068], [3.252, 0.791, 9.348], [9.21, 0.554, 8.129], [8.287, 7.394, 8.372], [10.2, 1.24, 13.817], [6.299, 2.237, 5.739], [8.869, 8.301, 5.352], [2.076, 8.394, 10.687], [10.222, 1.77, 7.66], [4.503, 0.224, 16.659], [5.109, 0.136, 11.314], [4.701, 10.22, 15.123], [7.6, 8.695, 7.639], [9.209, 0.413, 9.734], [2.43, 9.941, 7.264], [9.946, 5.474, 11.772], [6.237, 0.067, 14.66], [9.779, 7.61, 18.492], [6.142, 5.348, 18.827], [6.144, 8.975, 22.636], [4.415, 1.13, 18.381], [7.393, 7.992, 17.596], [2.646, 8.978, 22.638], [9.953, 2.353, 17.799], [1.389, 7.29, 16.813], [7.092, 1.89, 15.428], [8.555, 5.42, 16.632], [4.391, 6.572, 20.634], [9.466, 8.531, 15.479], [10.401, 5.316, 14.78], [4.389, 2.574, 22.21], [9.643, 6.536, 22.595], [0.893, 9.297, 20.825], [2.643, 3.723, 22.648], [4.429, 8.663, 14.917], [6.14, 1.281, 22.581], [0.275, 2.416, 14.825], [2.643, 10.412, 21.105], [0.885, 1.326, 20.625], [6.145, 10.412, 21.108], [4.389, 1.322, 20.624], [3.852, 5.641, 16.247], [9.644, 10.416, 21.111], [9.644, 8.98, 22.643], [9.648, 5.145, 19.035], [4.394, 9.295, 20.819], [7.893, 1.325, 20.629], [4.395, 7.828, 22.215], [0.712, 0.915, 18.445], [7.882, 1.463, 18.482], [0.89, 2.574, 22.215], [0.918, 8.965, 15.325], [6.138, 3.723, 22.638], [0.789, 6.208, 18.442], [7.985, 6.275, 18.376], [10.004, 3.662, 16.192], [7.896, 7.828, 22.215], [8.234, 3.539, 14.984], [6.141, 5.163, 21.114], [2.642, 5.164, 21.12], [4.301, 4.904, 18.055], [4.017, 2.995, 18.005], [0.894, 7.83, 22.22], [9.641, 1.284, 22.586], [2.972, 5.377, 13.628], [2.62, 0.381, 18.915], [6.204, 0.414, 19.01], [9.643, 5.166, 21.121], [7.896, 6.574, 20.633], [1.789, 5.891, 15.358], [1.052, 4.68, 16.981], [9.508, 0.012, 19.022], [7.894, 4.048, 20.828], [7.897, 9.297, 20.822], [2.655, 5.463, 19.005], [2.643, 6.535, 22.591], [8.666, 0.902, 14.289], [2.639, 1.281, 22.576], [0.892, 4.05, 20.833], [6.146, 6.532, 22.586], [8.42, 5.521, 14.533], [1.731, 7.548, 14.305], [4.388, 4.045, 20.823], [7.891, 2.577, 22.215], [9.64, 3.725, 22.647], [8.994, 9.102, 17.4], [0.566, 10.055, 17.055], [0.889, 6.577, 20.637], [5.373, 2.744, 15.058], [4.879, 6.665, 14.512], [5.323, 5.71, 12.635], [3.898, 2.516, 13.562], [7.938, 9.28, 13.992], [8.007, 0.341, 16.85], [3.658, 0.579, 14.195], [6.502, 6.142, 11.159], [0.598, 10.402, 14.047], [8.614, 4.938, 12.529], [7.132, 7.052, 14.339]]}, "structure_after_r2SCAN": {"cell_angstrom": [10.5, 10.5, 28.0], "elements": "Si O O Si O O Si O O O O O O O O O O O Si Si O Si O O O O Si Si O O Si O O Si Si O Si O Si Si O O O O Si Si O O O O O O O Si Si O O O Si Si Si O O Si O O O Si O O O Si O O O O Hf O O O O Hf O O O O Hf O O O O O O Hf O Hf O O Hf O O O O Hf Hf Hf Hf Hf O Hf Hf Hf Hf O Hf Hf Hf O Hf O O O O Hf O Hf O O O O O O O O O O Hf O O Hf O Hf O O O Y O Po Y O O Po O O O", "tags": "00100110100011011001000010011011101100100111100001101101110010010111010111121121111211222212122221221222112121112122112211122111221212221122211211111111111", "positions_angstrom": [[9.808, 4.388, 6.148], [6.827, 3.411, 7.942], [9.863, 7.094, 12.071], [0.954, 9.727, 6.596], [6.502, 7.398, 5.6], [4.936, 6.874, 10.023], [2.936, 4.473, 9.319], [2.878, 5.903, 8.504], [8.49, 7.733, 9.923], [0.759, 0.532, 5.61], [5.803, 4.938, 6.152], [9.678, 7.114, 7.604], [5.679, 2.376, 12.616], [3.134, 1.821, 11.676], [9.866, 4.404, 7.763], [2.922, 8.302, 9.257], [7.688, 1.419, 11.516], [4.779, 7.23, 7.437], [6.358, 0.833, 6.584], [9.181, 1.6, 10.926], [8.28, 4.0, 5.754], [10.03, 7.358, 6.04], [0.396, 3.266, 5.655], [7.738, 0.859, 7.482], [6.423, 4.395, 10.298], [0.888, 8.255, 5.914], [6.811, 3.658, 6.346], [9.547, 8.338, 11.066], [2.687, 9.69, 11.407], [4.859, 0.7, 7.3], [10.376, 4.05, 9.233], [2.264, 7.075, 11.517], [7.431, 2.884, 17.044], [3.263, 0.778, 7.734], [5.812, 3.414, 9.178], [3.135, 4.711, 10.932], [3.914, 7.117, 8.78], [10.159, 9.804, 7.618], [6.101, 1.452, 11.334], [6.037, 6.415, 6.795], [4.265, 3.652, 8.761], [0.81, 4.894, 12.183], [5.852, 1.969, 9.836], [1.484, 3.761, 9.156], [2.301, 5.552, 12.054], [0.844, 1.93, 6.46], [7.196, 6.24, 7.954], [6.655, 10.052, 5.602], [10.175, 5.834, 5.474], [10.139, 1.638, 12.234], [10.006, 5.412, 10.056], [2.39, 1.992, 7.023], [0.478, 8.696, 10.387], [3.542, 0.47, 10.917], [7.415, 8.677, 5.997], [8.727, 9.348, 11.972], [9.554, 2.94, 10.081], [3.258, 0.77, 9.342], [9.21, 0.554, 8.129], [8.287, 7.394, 8.372], [10.041, 1.324, 13.852], [6.299, 2.237, 5.739], [8.869, 8.301, 5.352], [2.065, 8.422, 10.64], [10.222, 1.77, 7.66], [4.269, 0.107, 16.553], [5.135, 0.127, 11.315], [4.538, 10.194, 15.007], [7.6, 8.695, 7.639], [9.229, 0.458, 9.744], [2.43, 9.941, 7.264], [9.914, 5.525, 11.668], [6.068, 0.071, 14.564], [9.511, 7.588, 18.346], [5.927, 5.317, 18.7], [5.922, 8.96, 22.494], [4.193, 1.07, 18.249], [7.132, 7.975, 17.409], [2.424, 8.963, 22.496], [9.862, 2.334, 17.822], [1.199, 7.293, 16.702], [6.99, 1.925, 15.24], [8.235, 5.47, 16.454], [4.168, 6.557, 20.491], [9.266, 8.564, 15.334], [10.162, 5.366, 14.672], [4.166, 2.559, 22.068], [9.42, 6.521, 22.453], [0.67, 9.282, 20.682], [2.42, 3.708, 22.505], [4.285, 8.64, 14.724], [5.918, 1.266, 22.438], [-0.081, 2.496, 14.929], [2.42, 10.397, 20.962], [0.662, 1.311, 20.483], [5.922, 10.398, 20.966], [4.166, 1.307, 20.482], [3.658, 5.63, 16.181], [9.421, 10.401, 20.968], [9.422, 8.965, 22.5], [9.397, 5.116, 18.855], [4.171, 9.28, 20.677], [7.67, 1.31, 20.486], [4.172, 7.813, 22.072], [0.532, 0.841, 18.34], [7.799, 1.461, 18.346], [0.668, 2.559, 22.073], [0.73, 8.965, 15.227], [5.915, 3.708, 22.495], [0.563, 6.207, 18.307], [7.735, 6.287, 18.24], [9.534, 3.728, 16.305], [7.673, 7.814, 22.073], [7.972, 3.611, 14.662], [5.918, 5.148, 20.972], [2.419, 5.149, 20.978], [4.082, 4.878, 17.965], [3.916, 2.947, 17.86], [0.671, 7.815, 22.078], [9.418, 1.269, 22.443], [2.873, 5.394, 13.581], [2.422, 0.306, 18.814], [6.022, 0.539, 18.83], [9.42, 5.151, 20.979], [7.674, 6.559, 20.49], [1.544, 5.881, 15.244], [0.722, 4.72, 16.871], [9.272, -0.028, 18.875], [7.671, 4.033, 20.685], [7.674, 9.282, 20.68], [2.407, 5.397, 18.871], [2.42, 6.52, 22.449], [8.493, 0.895, 14.167], [2.416, 1.266, 22.433], [0.669, 4.035, 20.69], [5.923, 6.518, 22.443], [8.247, 5.539, 14.323], [1.487, 7.524, 14.183], [4.166, 4.03, 20.68], [7.668, 2.562, 22.072], [9.418, 3.71, 22.505], [8.748, 9.074, 17.244], [0.376, 9.987, 16.963], [0.666, 6.562, 20.495], [5.18, 2.681, 15.156], [4.737, 6.624, 14.456], [5.329, 5.498, 12.671], [3.857, 2.511, 13.531], [7.736, 9.274, 13.846], [7.766, 0.332, 16.725], [3.511, 0.605, 14.107], [6.431, 6.133, 11.207], [0.499, 10.537, 14.096], [8.504, 5.022, 12.299], [6.983, 7.119, 14.093]]}, "run_times": ["melt and quench of 2 cells with the learned potential PET-MAD, 64 runs (155 atoms): 2,011 to 4,575 s each on 4 vCPUs (AMD EPYC, Intel Xeon).", "r²SCAN relaxation, 128 runs (155 atoms): 317 to 1,698 s each on 16 vCPUs (AMD EPYC, Intel Xeon).", "HSE06 single point, 4 runs (155 atoms): 602 to 861 s each on 16 vCPUs (AMD EPYC)."]}